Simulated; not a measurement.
{"film": "amorphous In–Zn oxide (In:Zn = 5:1)", "defect": "one H in an oxygen vacancy", "method": "Plane-wave PAW DFT in VASP 6.6.1, with the potentials In_d, Ga_d_GW, Zn, O and H, at 450 eV, in a periodic amorphous cell of about 72 metal atoms, made self-consistent at the one k-point (¼, ¼, ¼). Each run begins with a rough one in PBEsol, which in a charged cell gives a BRMIX warning, as it starts from neutral atoms. Every run is a single point at a structure that r²SCAN relaxed in our DFT code, in a cell that a learned potential had quenched. A defect's structure is a minimum from a search about one site. It needn't be the lowest there, nor its charge the stable one. The cell has one defect for about 100 O, and a uniform background cancels any charge. Its O are matched to the perfect film's by the least movement, which also names any vacant site, and a distance from the defect is from the nearest of that site and its H. r²SCAN and LAK are meta-GGAs, and HSE06 is a screened hybrid. A quadrupole coupling, as NMR sees it, is C_Q = eQV_zz/h, where V_zz is the largest principal value in size of the electric field gradient at the nucleus, with the atoms at rest and no spin. η is that tensor's asymmetry, from 0 to 1, and near 1 the sign of C_Q means little. Q is 2.85783 for ²H, −25.58 for ¹⁷O, 772 for ¹¹⁵In, 107 for ⁷¹Ga and 122 for ⁶⁷Zn, in mb (Pyykkö, Mol. Phys. 116, 1328, 2018), the last good to 8%. The cores are frozen, so their polarisation is left out. The atoms described are any H, any hydroxyl's O, the nearest metal to any H on metal and, where electrons are trapped, the nearby metal or pair of metals whose spheres gain most s electrons in r²SCAN. Beside an H, those must also match the metals that hold the electrons in our DFT code. If that leaves no O or no metal, the most changed one is added, which is that within 4 Å whose 1s level the defect moves most, up or down. In, Ga and Zn count as bonded to O within 2.65, 2.35 and 2.5 Å, and to H within 2.45, 2.2 and 2.25, and H to O within 1.3.", "film's_making": "The film is modelled by 7 cubic, periodic and stoichiometric cells of 174 atoms, with no surface and no hydrogen of their own. A learned potential cooled each from a melt, at 30 K/ps from 1,900 to 700 K, at no pressure. Most compositions were cooled more slowly, but those like this one then tend to crystallise. 1 more of this film's cells was dropped for beginning to crystallise. r²SCAN relaxed the cells to zero pressure, though a cube keeps a shear stress of about 1 GPa, and aged them: it put a vacancy (neutral, and +2) or a proton at each O, or a hydride beside each metal atom, relaxed, undid that and relaxed again, and kept any form that was over 0.04 eV lower with no O–O or metal–metal bond. A wider search can still find lower ones. A sputtered or ALD film isn't made so, and its structure may differ.", "known_errors": "Against PySCF's r²SCAN with all electrons in 11 small molecules, the gradients at In, Ga and Zn were on average 10 to 12% too small with the usual potentials, and 2 to 4% with semicore ones, which free the next s and p shells. With either they were about 4% too small at O, and 3% too large at H. In four cells of amorphous InGaZnO₄, semicore potentials raised In's by 10%, Ga's by 9% and Zn's by 4%. No value here is corrected for that. In five defects' cells with the usual potentials, a cutoff of 600 eV or four k-points moved an element's in r²SCAN by under 1% on average. No larger cell was tried, and no second code has repeated a film.", "lab_check": "Against seven measured couplings of Zn, Ga and O in crystalline oxides and hydroxides, r²SCAN's median miss was 20%, which misses our bar of 15%, LAK's 20% and HSE06's 18%. r²SCAN's were 20 to 26% too small at three Ga, 43% at the one Zn, and up to 17% too large at three O. With semicore potentials, which we tried afterwards, its median miss was 18%. We found none at In or H, or in a film.", "series": "Quadrupole couplings: single H atoms in oxygen vacancies in amorphous In–Zn oxide (In:Zn = 5:1)", "cell": {"name": "cell 7, site 89", "atoms_with_no_defect": "In60 Zn12 O102", "side_Å": 13.26, "film's_density_g/cm³": 6.63}, "charge": "−1", "hydrogen_is": "H on metal", "metals_about_the_vacant_site_in_the_perfect_film": "In4", "atoms_within_4_Å_of_the_defect_or_described_below,_by_their_numbers_in_this_cell,_xyz_in_Å": "the vacant site: -0.27 1.02 0.40; H 173: 0.00 0.00 0.00; In 4: 1.33 1.55 0.75; In 18: -1.08 -0.15 -1.48; O 127: -2.10 1.67 -0.80; In 30: -0.95 1.31 2.64; In 55: 1.37 -2.01 0.48; O 83: -0.34 -2.54 -0.55; O 144: 2.33 -0.34 1.38; O 148: 1.81 1.65 -1.26; In 17: -1.64 3.51 0.39; O 143: 0.61 -0.57 -2.73; O 120: 0.01 -1.90 2.17; O 153: -2.45 -0.08 1.98; In 8: -1.76 -2.17 1.06; O 87: -2.75 -1.13 -0.45; O 110: 0.45 4.00 0.52; O 157: -2.11 3.00 2.30; Zn 63: -3.60 0.53 0.28; O 138: 2.65 -1.94 -1.24; In 53: 2.80 0.01 -2.24; Zn 70: 0.92 2.40 -2.78; In 29: 1.26 -0.93 3.44; O 103: 3.40 2.14 0.84; Zn 66: 1.38 -2.40 -2.78; O 93: -2.16 -0.78 -3.26", "about_this_form": ["Its H is bonded as at charge +1, and metals nearby trap the two further electrons. Except in Ga-rich films with no In, such forms nearly always lie over their site's form at +1 in HSE06, even with the Fermi level at the conduction edge."], "nuclei": [{"nucleus": "²H of atom 173", "is": "an H on metal", "neighbours_(and_how_many_O_each_metal_has)": "In at 1.84 Å (4 O), In at 2.18 Å (4 O); nearest O at 2.62 and 2.73 Å", "C_Q_MHz": {"r²SCAN": 0.046, "LAK": 0.048, "HSE06": 0.047}, "η": {"r²SCAN": 0.27, "LAK": 0.28, "HSE06": 0.28}}, {"nucleus": "¹⁷O of atom 83", "is": "the most changed O within 4 Å", "neighbours_(and_how_many_O_each_metal_has)": "In at 2.07 Å (5 O), In at 2.15 Å (6 O), In at 2.18 Å (6 O)", "from_the_defect_Å": 2.62, "in_the_perfect_film": "In at 2.12 Å (5 O), In at 2.18 Å (6 O), In at 2.30 Å (6 O), In at 2.38 Å (6 O)", "moved_from_there_Å": 0.33, "in_the_perfect_film_in_r²SCAN": {"C_Q_MHz": -1.26, "η": 0.27}, "C_Q_MHz": {"r²SCAN": 2.07, "LAK": 1.85, "HSE06": 2.27}, "η": {"r²SCAN": 0.8, "LAK": 0.81, "HSE06": 0.79}}, {"nucleus": "¹¹⁵In of atom 18", "is": "the nearest metal to an H on metal", "neighbours": "O at 2.15, 2.18, 2.19 and 2.19 Å; H at 1.84 Å; nearest metal Zn at 2.86 Å", "from_the_defect_Å": 1.84, "in_the_perfect_film": "O at 2.11, 2.13, 2.15, 2.25, 2.29 and 2.38 Å; nearest metal Zn at 2.91 Å", "moved_from_there_Å": 0.15, "in_the_perfect_film_in_r²SCAN": {"C_Q_MHz": -218, "η": 0.24}, "C_Q_MHz": {"r²SCAN": 298, "LAK": 296, "HSE06": 313}, "η": {"r²SCAN": 0.39, "LAK": 0.39, "HSE06": 0.37}}, {"nucleus": "¹¹⁵In of atom 30", "is": "a metal with a share of the trapped electrons", "neighbours": "O at 2.08, 2.08 and 2.15 Å; nearest metal In at 2.97 Å", "from_the_defect_Å": 2.36, "in_the_perfect_film": "O at 2.10, 2.12, 2.15, 2.17, 2.21 and 2.47 Å; nearest metal In at 3.08 Å", "moved_from_there_Å": 0.44, "s_electrons_gained_in_r²SCAN": 0.13, "in_the_perfect_film_in_r²SCAN": {"C_Q_MHz": 160, "η": 0.17}, "C_Q_MHz": {"r²SCAN": 168, "LAK": 176, "HSE06": 175}, "η": {"r²SCAN": 0.47, "LAK": 0.65, "HSE06": 0.52}}, {"nucleus": "¹¹⁵In of atom 4", "is": "a metal with a share of the trapped electrons", "neighbours": "O at 2.07, 2.15, 2.23 and 2.62 Å; H at 2.18 Å; nearest metal In at 2.97 Å", "from_the_defect_Å": 1.72, "in_the_perfect_film": "O at 2.08, 2.08, 2.12, 2.14, 2.35 and 2.58 Å; nearest metal In at 3.17 Å", "moved_from_there_Å": 0.47, "s_electrons_gained_in_r²SCAN": 0.09, "in_the_perfect_film_in_r²SCAN": {"C_Q_MHz": -252, "η": 0.77}, "C_Q_MHz": {"r²SCAN": -284, "LAK": -298, "HSE06": -304}, "η": {"r²SCAN": 0.39, "LAK": 0.37, "HSE06": 0.39}}], "other_atoms_within_4_Å": {"columns": "the atom (and its neighbours), its distance from the defect in Å, C_Q in MHz in the perfect film in r²SCAN, the same here in r²SCAN, LAK and HSE06, and η here in r²SCAN", "rows": ["O 127 (In3Zn) 2.29 -2.32 3.19 3.03 3.41 0.35", "In 55 (5 O) 2.48 199 173 172 181 0.39", "O 144 (In4, was In3) 2.73 3.78 -2.01 -1.92 -2.18 0.78", "O 148 (In2Zn, was In2Zn2) 2.73 1.07 4.01 3.74 4.22 0.29", "In 17 (5 O) 2.85 -266 -314 -313 -331 0.38", "O 143 (In2Zn2) 2.86 2.27 -1.90 -1.78 -2.05 0.67", "O 120 (In3, was In4) 2.88 -3.29 4.44 -4.12 4.68 0.99", "O 153 (In3Zn) 2.91 1.40 -2.24 -2.12 -2.34 0.70", "In 8 (6 O) 2.99 -147 169 168 177 0.66", "O 87 (In3Zn) 3.01 2.92 2.53 2.40 2.68 0.27", "O 110 (In4) 3.07 1.99 2.95 2.78 3.16 0.42", "O 157 (In2Zn) 3.31 -3.31 4.26 4.06 4.46 0.65", "Zn 63 (5 O) 3.37 -22.4 -28.5 -29.1 -29.5 0.76", "O 138 (In3Zn) 3.51 -1.96 -1.32 -1.17 -1.47 0.33", "In 53 (6 O) 3.59 221 146 144 155 0.55", "Zn 70 (4 O) 3.67 28.6 -24.2 -24.6 -25.3 0.84", "In 29 (5 O) 3.78 -207 -328 -329 -351 0.39", "O 103 (In3Zn) 3.86 1.48 -1.09 -1.06 -1.09 0.66", "Zn 66 (4 O) 3.92 -20.0 -21.4 -21.7 -22.5 0.64", "O 93 (In3Zn) 3.99 1.55 1.78 1.70 1.92 0.84"]}, "run_times": ["r²SCAN ground state, with core levels and field gradients, in VASP, 2 runs (174 atoms): 468 to 663 s each on 16 vCPUs (AMD EPYC, Intel Xeon).", "LAK ground state, with core levels and field gradients, in VASP (174 atoms): 535 s on 16 vCPUs (AMD EPYC).", "HSE06 ground state, with core levels and field gradients, in VASP (174 atoms): 2,342 s on 16 vCPUs (Intel Xeon)."]}